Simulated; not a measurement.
{"film": "MoSi2", "face": "tetragonal MoSi₂(112)", "precursor": "MoOCl4", "co_reactants": ["Si3H8"], "about": "A calculated cycle of thermal atomic layer deposition (ALD), in growth on one face of the film itself, so it says nothing of nucleation on another material. Its values are calculated, and use a measurement only where they say so. The precursor and the process may never have been tried, and volatility wasn't calculated. * marks an adsorbed species, (g) a gas and (s) a solid. Formulas show which atoms are joined, and no multiple bonds.", "caveat": "In rev-vdW-DF2's tests of this slab with Cl, CO and an adatom, a finer k-mesh than the energies' moved an energy of adsorption by up to 0.02 eV (1.8%), a wider cell (where the site was the same) by 0.03 eV (2.3%), and more held layers by 0.09 eV (7.4%), where the percentages are of those energies' mean size. Its outer atoms shift off their symmetric places, in patterns that lie within 0.02 eV a cell of one another. The film is taken to be this form of the crystal, though it may grow in another, or be amorphous.", "series": ["Thermal ALD on tetragonal MoSi₂(112) with Si3H8, in which the metal's precursor changes", "Thermal ALD on tetragonal MoSi₂(112) from MoOCl4, in which the co-reactant changes", "Thermal ALD from MoOCl4 and Si3H8, in which the film or its face changes"], "conditions": "MoOCl4 at 10 Pa for 2 s, then Si3H8 at 100 Pa for 10 s, each followed by 5 s in vacuum.", "method": {"slab": "The slab was cut from the crystal at rev-vdW-DF2's lattice (a = 3.215, c = 7.867 Å), and is 8.3 Å thick, with its lowest 57% of atoms held and Si outermost. In rev-vdW-DF2 it had the lowest surface energy of 19 endings of 9 low-index faces that aren't polar, each in its smallest cell, at chemical potentials midway between those of the film's equilibria with its two neighbouring solids.", "dft": "Plane-wave PAW DFT in our DFT code. Each adsorbed fragment and each step was calculated alone on a slab about 11 to 14 Å wide. Learned potentials proposed poses and paths, and rev-vdW-DF2 gave the structures and the adsorbates' harmonic vibrations. r²SCAN+rVV10, optB88-vdW and RPBE are single points on those. optB88-vdW is close kin to rev-vdW-DF2, so their agreement shows little. RPBE has no dispersion, and can leave a molecule unbound on those structures, which acts as a false barrier to its landing, so its kinetics means little for bulky precursors.", "network": "The steps were listed by rule: the loss of each ligand, the scissions of small fragments, chosen transfers of H and of ligands, and the ways to volatile products. A step outside that list may be faster. A metal complex or silane that any of our cycles doses is taken only in the pose in which it lands, even where a step makes it on the face. Some have a form that is lower by 0.2 to about 2 eV, so such a step can be far too slow.", "rates": "Harmonic transition-state theory, on the adsorbates' own modes less a saddle's lowest, with those under 50 cm⁻¹ raised to that, and ideal gases with their full entropy. There's no tunnelling, and equivalent paths count once. Diffusion and a molecule's landing in its adsorbed state are assumed to have no barrier. An atom joins or leaves a solid, with no barrier, as a bare adatom. On a flat face a lone one usually lies well above the solid, so the last ligand may leave more easily at a real step or island. A metal atom can also do so with one of the face's O, as at a kink, and in a further run with one halogen. Either can give etching, which may or may not be real. Where DFT's layers of a compound film's own elements, or of Al or Zn, gather into islands, atoms also pass straight between those and the solids, which can speed etching as well as growth, though a step's values are a lone adatom's. Other atoms first have to leave theirs.", "simulation": "Our own mean-field rate equations, with 15 sites a nm² and nothing fitted to measurements, ran from the clean face for up to 100 cycles. Residues can go on building up for thousands, so even a growth that isn't marked as still changing may later fall, or stop. By-products never return, one with a metal, Si or B but no C or H leaves no faster than its vapour pressure in that functional allows (where it isn't also a reactant, and the calculated solids and 100 Pa of O2 can make it up; RPBE's is often many powers of ten above the others', and can give false etching), and the face keeps its structure. In a cycle, residues stay on top and block the face, and a solid that their chemical potentials favour is only noted. The precursor was also run by itself, on the steps that all its cycles on this face share, and once more with its metal's carbides, nitrides, oxides and phosphides free to grow and one atomic layer of the film within reach. Any carbon of its own can also become graphite, with no barrier, in a third such run, and in no other. In those three its own O, and its N except on a nitride, are crowded as its other fragments are. No other solid has a surface of its own, so the model can miss the growth of an oxide that ends a real window. The cycles ended sooner only where they repeated exactly, or were very slow to integrate. Any others are marked as still changing if their deposit varied by over 5% plus 0.005 atoms a nm² in the last 30, unless they swing. A swing's mean can depend on the time steps. The metal and each calculated compound of the film's two elements can grow, with no barrier to nucleation or to mixing, though a bare metal atom reaches a compound only through its pure solid, and one atomic layer of the earlier film can react in each cycle, or in the whole of a reactant's run by itself. Many windows rest on that depth. Si or B that nothing takes up stays adsorbed, so its dose limits itself by assumption. Bare foreign adatoms that are under 1e-20 a site name no solid, unless the face also holds islands of them, or bare carbon chains.", "crowding": "A fragment's binding weakens as in DFT's layers of it, or of one with the same two or more atoms other than H, and steeply beyond the densest, which a small cell can make too sharp for a large ligand. Any other, and NH3, is raised by the layer's spreading pressure times its van der Waals footprint, and if it's volatile by at most its binding. Any attraction in DFT's layers is left out, unless single atoms gather into islands. A gas with a calculated vapour pressure counts as volatile above 1e-4 Pa, a sharp switch that can itself start or stop the growth. Only this cycle's own layers lend their curves, so another cycle on this face may crowd the same fragment differently. A molecule that may lie on top of the layer takes almost no room, so one that evaporates slowly can pile up past a layer. A metal complex's saddle is raised as its reactants are, and any other by the mean of its two sides. There are no hydrogen bonds between unlike species, so NH3 and H2O are hindered too much. In 5678 of our rev-vdW-DF2 calculations of a fragment or a saddle in a layer of another, made after this rule was chosen, the mean rise was 0.52 eV, and 0.80 eV by this rule, whose mean error was 0.50 eV (77% of the rises' mean size). 40% of those layers were of O, CO, Cl or F, and 75% on pure metals. A full layer can jam, since a step's products need their whole size in it, which can give a false lack of growth. Growth can be very sensitive to those sizes: making one residue 7% smaller cut one cycle's a hundredfold, and giving fragments that differ only in H their own sizes, in place of one, moved some onsets by over 200 K, in several functionals alike. The model also assumes that H crowds only H, that bare metal atoms crowd only each other, that a co-reactant's own O, N, halogen, Si, B, Al or Zn species crowd only each other (but for O beside a halide or oxide precursor), and that all the rest crowd each other. In DFT's layers those groups do crowd each other. The assumption stands in for a real layer's defects and for reactions on top of it, so the groups' amounts can add up to more than a real face holds. One further run has a single group."}, "checks_against_measurements": ["This model missed our pass mark against published processes (70% of each outcome right, and temperatures within 50 K, better than guessing their median and 75% in order). So did an earlier version, whose cases guided its changes. It ran at its own doses, on flat faces, and is fitted to no case, but wasn't built blind to any. Growth counted, self-limited or not, at any temperature that the paper tried, unless one foreign solid stayed favoured. The figures are rev-vdW-DF2's. Its new cases are too few for a pass. Of 6 processes that grew the metal, it grew it in 3, but all of those are just old cases with one more dose. In 6 that grew an oxide or a nitride, it grew no metal, but nothing else either. For 7 precursors, its temperatures of decomposition were a mean 219 K from the published ones (42% of the absolute temperature; +162 K with its sign), or 120 K (23%; +40 K) if their carbon can become graphite, against 85 K for guessing their median. Many of the published ones are only upper bounds, and one is disputed. On the old cases, which are no test of the changes, it grew the metal in 19 of the 24 that did (RPBE in 4, and rev-vdW-DF2 in 2 if every adsorbate crowds every other), and wrongly in 3 of the 11 that didn't. It was off by 78 K (16%; +58 K) in 18 lowest reported temperatures of growth, against 47 K for guessing, and by 267 K (50%; +255 K) in 8 of decomposition, or 126 K (24%; +37 K) with graphite, against 86 K. Temperatures outside 50 to 650 °C count as those ends, and without graphite 9 of the 15 precursors didn't decompose below 650 °C. Most of the processes that grew the metal burn the ligands of Ru, Rh or Ir, and none confirms the model's growth from a chloride, or of a silicide or an aluminide.", "Against the tabulated enthalpies of 26 whole reactions of 12 precursors (halides, carbonyls and RuO₄), for each molecule of precursor, the mean absolute error was 1.57 eV (47% of the mean size) in rev-vdW-DF2, 1.59 (47%) in r²SCAN+rVV10, 1.94 (57%) in optB88-vdW and 1.76 (52%) in RPBE. Every one was too far uphill in every method, so the methods' spread doesn't show this error. VASP repeated three of them in all but RPBE, and was a further 0.05 to 0.36 eV uphill (2% to 13% of the error). In rev-vdW-DF2, 93 differences between them of over 0.3 eV (5.1 on average) were 15% off, and 95% had the right sign. So rev-vdW-DF2 missed our pass mark (0.5 eV and 15%). For 3 that burn two precursors' ligands, the mean absolute error was 5.53 eV (8.9% of the mean size) in rev-vdW-DF2, 4.46 (7.1%) in r²SCAN+rVV10, 5.67 (9.1%) in optB88-vdW and 4.88 (7.8%) in RPBE. So rev-vdW-DF2 missed our pass mark (the same).", "Against 15 barriers of small molecules on Ru, Rh, Ir and NiAl, derived from measurements (three are those of functionals that match molecular beams, one of them RPBE), the mean absolute error was 0.41 eV (46% of the mean size) in rev-vdW-DF2, 0.50 (55%) in r²SCAN+rVV10, 0.35 (39%) in optB88-vdW and 0.16 (18%) in RPBE. On average rev-vdW-DF2 put the 7 from the gas 0.56 eV (77%) too low, the 5 splittings on the surface 0.29 eV (31%) too low and the 3 recombinations 0.28 eV (22%) too high. In rev-vdW-DF2, 29 differences between them of over 0.2 eV (0.87 on average) were 58% off, and 86% had the right sign. So rev-vdW-DF2 missed our pass mark (0.2 eV and 25%, with differences under 50% off and 85% right in sign). RPBE met it. Trends between faces are barely tested. No measured case had a halogen, a precursor or a large ligand, or was on Mo or a silicide.", "Against 9 binding energies of H, O and small molecules on Ru, Rh and Ir, derived from measurements, the mean absolute error was 0.33 eV (29% of the mean size) in rev-vdW-DF2, 0.49 (43%) in r²SCAN+rVV10, 0.33 (29%) in optB88-vdW and 0.29 (25%) in RPBE. In rev-vdW-DF2, all of them were too strong. RPBE's error is mostly that of NH₃ and two alkanes, which it binds too weakly or not at all. In rev-vdW-DF2, 7 differences between them of over 0.2 eV (0.61 on average) were 25% off, and 100% had the right sign. So rev-vdW-DF2 missed our pass mark (0.2 eV and 25%, with differences under 50% off and 85% right in sign). Trends between faces are barely tested. No measured case had a halogen, a precursor or a large ligand, or was on Mo or a compound."], "this_network": {"fragments": 50, "steps": {"with a saddle": 69, "with no saddle on their lowest proposed path": 5, "with an estimated top": 2, "dropped, since a fragment of theirs falls apart by itself": 1}, "layers": 9}, "how_steps_are_given": "Each functional's list is the reaction energy and the barrier (electronic, in eV), and log10 of the rate constant per second at 200, 300 and 400 °C. All are for the bare face, and count from reactants that lie apart, so crowding changes them. A rate is the constant times each reactant's coverage, and a landing's is for one site at its dose's pressure. The bonds and the prefactor are rev-vdW-DF2's, and the prefactor goes with the electronic barrier at 300 °C. The lists of fastest steps rank only scissions, chosen transfers and desorption, and not additions or most other reverse steps, which may be faster.", "cycle": {"simulation": "rev-vdW-DF2's at 575 °C", "outcome": "self-limited growth, with solid SiO2 favoured", "its last cycle's balance for each Mo atom, to two figures, without traces but with side reactions, which an endless supply of gas can make huge": "16 MoOCl4(g) + 4.5 Si3H8(g) → MoSi2(s) + 1.3 MoCl4(g) + 14 MoOCl3(g) + 9.1 SiCl2(g) + 2.4 SiO(g) + 18 H2(g)", "route": "One closed route along that cycle's net flows, for one unit of MoSi2. Others run beside it, so its net reaction needn't be the balance.", "net": {"reaction": "MoOCl4(g) + 5/3 Si3H8(g) → MoSi2(s) + 2 SiCl2(g) + SiO(g) + 20/3 H2(g)", "electronic energy, and free energy at 200, 300 and 400 °C with each gas at 1 bar, in eV": {"rev-vdW-DF2": [-0.37, -4.6, -5.39, -6.18], "r²SCAN+rVV10": [0.46, -3.76, -4.55, -5.35], "optB88-vdW": [0.18, -4.05, -4.84, -5.63], "RPBE": [0.14, -4.09, -4.88, -5.67]}, "agreement": "The functionals agree on the sign at 300 °C, where they differ by up to 0.84 eV, or 17% of its mean size.", "by_other_methods": {"about": "Enthalpy at 298 K, partly from measurement. The gases and the solid's free atoms are in each method, in Gaussians, with rev-vdW-DF2's vibrations. The atoms condense by their elements' measured enthalpies of sublimation (CRC Handbook, 2000), and a compound forms from its elements in rev-vdW-DF2. It has no spin–orbit coupling, whose lowering of a heavy atom would put deposition further downhill. No rate or simulation uses it. Against the tabulated enthalpies of 12 reductions of gaseous halides and oxides by H₂, the mean absolute error was 0.46 eV (20% of the mean size) in ωB97M-V, 0.55 (23%) in ωB97M(2) and 0.35 (15%) in CCSD(T). So ωB97M-V missed our pass mark (0.5 eV and 15%). On the 26 reactions by which the slabs' methods were checked, the mean absolute error was 0.72 eV (21% of the mean size) in ωB97M-V, 0.85 (25%) in ωB97M(2) and 0.32 (9.4%) in CCSD(T). On the 3 that burn ligands, the mean absolute error was 1.68 eV (2.7% of the mean size) in ωB97M-V, 1.68 (2.7%) in ωB97M(2) and 0.32 (2.1%) in CCSD(T) (on the 1 that gave a value). No scored case had Rh or Ir.", "enthalpy_at_25_°C_eV": {"CCSD(T)": -2.1, "ωB97M-V": -2.54, "ωB97M(2)": -1.6}}}, "doses": [{"dose": "MoOCl4", "sum": "13/7 MoSi2(s) + MoOCl4(g) → 4/7 Mo5Si3(s) + 2 SiCl2(g) + O*", "steps": [{"step": "MoOCl4(g) → MoOCl4*", "rev-vdW-DF2": [-2.91, 0.0, 3.7, 3.7, 3.6], "r²SCAN+rVV10": [-3.27, 0.0, 3.7, 3.7, 3.6], "optB88-vdW": [-2.97, 0.0, 3.7, 3.7, 3.6], "RPBE": [-1.55, 0.0, 3.7, 3.7, 3.6]}, {"step": "MoOCl4* → MoOCl3* + Cl*, with no saddle by assumption", "note": "Many starts of MoOCl4* fell apart as they relaxed on the learned potential PET-MAD, so the simulation lets it split and rejoin with no saddle, beside any path that has one. DFT didn't test that.", "reaction_energy_eV": {"rev-vdW-DF2": -1.36, "r²SCAN+rVV10": -1.49, "optB88-vdW": -1.27, "RPBE": -1.09}}, {"step": "MoOCl3* → MoOCl2* + Cl*", "rev-vdW-DF2": [-0.94, 0.04, 12.1, 12.2, 12.2], "r²SCAN+rVV10": [-1.12, 0.03, 12.3, 12.3, 12.3], "optB88-vdW": [-0.94, 0.01, 12.4, 12.4, 12.4], "RPBE": [-1.19, 0.0, 12.7, 12.7, 12.6], "bonds_at_the_saddle": "Mo–Cl 3.07 Å", "log10_prefactor": 12.5}, {"step": "MoOCl2* → MoOCl* + Cl*", "rev-vdW-DF2": [-0.75, 0.14, 11.3, 11.5, 11.7], "r²SCAN+rVV10": [-0.74, 0.14, 11.3, 11.5, 11.7], "optB88-vdW": [-0.78, 0.1, 11.6, 11.8, 12.0], "RPBE": [-1.07, 0.04, 12.3, 12.4, 12.5], "bonds_at_the_saddle": "Mo–Cl 3.20 Å", "log10_prefactor": 12.7}, {"step": "MoOCl* → MoCl* + O*", "rev-vdW-DF2": [-0.06, 1.03, 2.2, 4.1, 5.4], "r²SCAN+rVV10": [0.0, 1.19, 0.4, 2.6, 4.2], "optB88-vdW": [-0.08, 1.0, 2.5, 4.3, 5.6], "RPBE": [-0.03, 1.14, 0.9, 3.1, 4.5], "bonds_at_the_saddle": "Mo–O 2.26 Å", "log10_prefactor": 13.1}, {"step": "MoCl* → Mo* + Cl*", "rev-vdW-DF2": [0.62, 1.07, 1.0, 2.9, 4.3], "r²SCAN+rVV10": [0.63, 1.17, -0.2, 2.0, 3.5], "optB88-vdW": [0.62, 1.07, 1.0, 2.9, 4.3], "RPBE": [0.61, 1.15, 0.1, 2.2, 3.7], "bonds_at_the_saddle": "Mo–Cl 2.97 Å", "log10_prefactor": 12.3}, {"step": "Mo* → Mo(s)", "reaction_energy_eV": {"rev-vdW-DF2": -0.7, "r²SCAN+rVV10": -0.64, "optB88-vdW": -0.71, "RPBE": -0.48}}, {"step": "5/7 MoSi2(s) → 1/7 Mo5Si3(s) + Si*", "times": "13/5", "reaction_energy_eV": {"rev-vdW-DF2": 0.59, "r²SCAN+rVV10": 0.69, "optB88-vdW": 0.53, "RPBE": 0.58}}, {"step": "5/3 Mo(s) + Si* → 1/3 Mo5Si3(s)", "times": "3/5", "reaction_energy_eV": {"rev-vdW-DF2": -1.03, "r²SCAN+rVV10": -1.2, "optB88-vdW": -0.97, "RPBE": -1.04}}, {"step": "Cl* + Si* → SiCl*", "times": "2", "rev-vdW-DF2": [0.59, 0.89, 3.0, 4.7, 5.8], "r²SCAN+rVV10": [0.56, 1.07, 1.0, 3.0, 4.4], "optB88-vdW": [0.61, 0.84, 3.6, 5.1, 6.2], "RPBE": [0.62, 0.97, 2.2, 4.0, 5.2], "bonds_at_the_saddle": "Si–Cl 2.22 Å", "log10_prefactor": 12.5}, {"step": "SiCl* + Cl* → SiCl2*", "times": "2", "rev-vdW-DF2": [0.26, 0.56, 6.3, 7.3, 8.1], "r²SCAN+rVV10": [0.31, 0.68, 5.0, 6.3, 7.1], "optB88-vdW": [0.18, 0.5, 6.9, 7.8, 8.5], "RPBE": [0.37, 0.69, 4.9, 6.2, 7.1], "bonds_at_the_saddle": "Cl–Si 2.32 Å", "log10_prefactor": 12.2}, {"step": "SiCl2* → SiCl2(g)", "times": "2", "rev-vdW-DF2": [2.14, 2.14, -4.7, -1.0, 1.7], "r²SCAN+rVV10": [2.51, 2.51, -8.7, -4.2, -1.1], "optB88-vdW": [2.11, 2.11, -4.4, -0.7, 1.8], "RPBE": [1.42, 1.42, 3.0, 5.4, 7.0], "log10_prefactor": 17.9}]}, {"dose": "Si3H8", "sum": "4/7 Mo5Si3(s) + 5/3 Si3H8(g) + O* → 20/7 MoSi2(s) + SiO(g) + 20/3 H2(g)", "steps": [{"step": "Si3H8(g) → Si3H8*", "times": "5/3", "rev-vdW-DF2": [-0.55, 0.0, 4.9, 4.9, 4.8], "r²SCAN+rVV10": [-0.53, 0.0, 4.9, 4.9, 4.8], "optB88-vdW": [-0.64, 0.0, 4.9, 4.9, 4.8], "RPBE": [0.28, 0.28, -2.0, -1.3, -0.7]}, {"step": "Si3H8* → SiH3SiH2SiH2* + H*", "times": "5/3", "rev-vdW-DF2": [-1.16, 0.3, 9.2, 9.6, 9.9], "r²SCAN+rVV10": [-1.33, 0.32, 9.0, 9.4, 9.8], "optB88-vdW": [-1.14, 0.39, 8.3, 8.8, 9.2], "RPBE": [-1.14, 0.46, 7.5, 8.2, 8.7], "bonds_at_the_saddle": "Si–H 1.66 Å", "log10_prefactor": 12.3}, {"step": "SiH3SiH2SiH2* → SiH3SiH2* + SiH2*", "times": "5/3", "rev-vdW-DF2": [-0.5, 0.61, 6.3, 7.4, 8.2], "r²SCAN+rVV10": [-0.6, 0.63, 6.1, 7.2, 8.0], "optB88-vdW": [-0.43, 0.67, 5.6, 6.8, 7.7], "RPBE": [-0.42, 0.72, 5.1, 6.5, 7.4], "bonds_at_the_saddle": "Si–Si 2.41 Å", "log10_prefactor": 12.8}, {"step": "SiH3SiH2* → SiH2* + SiH3*", "times": "5/3", "rev-vdW-DF2": [-0.49, 0.59, 6.3, 7.4, 8.2], "r²SCAN+rVV10": [-0.58, 0.6, 6.2, 7.3, 8.1], "optB88-vdW": [-0.42, 0.65, 5.6, 6.8, 7.7], "RPBE": [-0.38, 0.7, 5.2, 6.5, 7.4], "bonds_at_the_saddle": "Si–Si 2.40 Å", "log10_prefactor": 12.6}, {"step": "SiH3* → SiH2* + H*", "times": "5/3", "rev-vdW-DF2": [-0.35, 0.28, 8.9, 9.3, 9.6], "r²SCAN+rVV10": [-0.47, 0.24, 9.2, 9.6, 9.9], "optB88-vdW": [-0.28, 0.4, 7.5, 8.2, 8.7], "RPBE": [-0.2, 0.49, 6.6, 7.4, 8.0], "bonds_at_the_saddle": "Si–H 1.99 Å", "log10_prefactor": 11.7}, {"step": "SiH2* → SiH* + H*", "times": "5", "rev-vdW-DF2": [-0.22, 0.57, 6.9, 7.9, 8.6], "r²SCAN+rVV10": [-0.29, 0.65, 6.1, 7.3, 8.1], "optB88-vdW": [-0.13, 0.63, 6.4, 7.4, 8.2], "RPBE": [-0.25, 0.64, 6.2, 7.3, 8.1], "bonds_at_the_saddle": "Si–H 2.00 Å", "log10_prefactor": 13.0}, {"step": "SiH* → Si* + H*", "times": "5", "rev-vdW-DF2": [-0.4, 0.44, 8.8, 9.6, 10.1], "r²SCAN+rVV10": [-0.34, 0.53, 7.9, 8.8, 9.5], "optB88-vdW": [-0.42, 0.46, 8.6, 9.4, 10.0], "RPBE": [-0.44, 0.44, 8.8, 9.6, 10.1], "bonds_at_the_saddle": "Si–H 1.57 Å", "log10_prefactor": 13.4}, {"step": "1/7 Mo5Si3(s) + Si* → 5/7 MoSi2(s)", "times": "4", "reaction_energy_eV": {"rev-vdW-DF2": -0.59, "r²SCAN+rVV10": -0.69, "optB88-vdW": -0.53, "RPBE": -0.58}}, {"step": "Si* + O* → SiO*", "rev-vdW-DF2": [-0.06, 0.78, 4.6, 6.1, 7.1], "r²SCAN+rVV10": [-0.08, 0.9, 3.3, 4.9, 6.1], "optB88-vdW": [-0.05, 0.71, 5.3, 6.6, 7.6], "RPBE": [-0.17, 0.78, 4.5, 6.0, 7.0], "bonds_at_the_saddle": "O–Si 2.95 Å", "log10_prefactor": 12.9}, {"step": "SiO* → SiO(g)", "rev-vdW-DF2": [2.44, 2.44, -9.0, -4.6, -1.5], "r²SCAN+rVV10": [2.8, 2.8, -12.8, -7.7, -4.2], "optB88-vdW": [2.32, 2.32, -7.7, -3.5, -0.6], "RPBE": [1.97, 1.97, -4.0, -0.4, 2.0], "log10_prefactor": 16.9}, {"step": "2 H* → H2*", "times": "20/3", "rev-vdW-DF2": [0.98, 1.68, -3.9, -0.9, 1.2], "r²SCAN+rVV10": [1.19, 1.86, -5.8, -2.5, -0.1], "optB88-vdW": [1.0, 1.76, -4.7, -1.6, 0.6], "RPBE": [0.97, 1.75, -4.6, -1.5, 0.7], "bonds_at_the_saddle": "H–H 0.95 Å", "log10_prefactor": 13.8}, {"step": "H2* → H2(g)", "times": "20/3", "rev-vdW-DF2": [0.06, 0.06, 11.5, 11.4, 11.4], "r²SCAN+rVV10": [0.06, 0.06, 11.5, 11.5, 11.4], "optB88-vdW": [0.08, 0.08, 11.3, 11.3, 11.2], "RPBE": [-0.02, 0.0, 12.3, 12.1, 12.0], "log10_prefactor": 12.0}]}]}, "competing_reactions": {"fastest_steps_of_each_reactant_and_ligand": {"MoOCl4*": [{"step": "MoOCl4* → MoOCl3* + Cl*, with no saddle by assumption", "values": "as above"}, {"step": "MoOCl4* → MoOCl3* + Cl*", "rev-vdW-DF2": [-1.36, 0.19, 10.8, 11.2, 11.4], "r²SCAN+rVV10": [-1.49, 0.17, 11.0, 11.3, 11.5], "optB88-vdW": [-1.27, 0.18, 10.9, 11.2, 11.4], "RPBE": [-1.09, 0.07, 12.1, 12.2, 12.3], "bonds_at_the_saddle": "Mo–Cl 3.25 Å", "log10_prefactor": 12.8}, {"step": "MoOCl4* → MoCl4* + O*", "note": "Its top isn't a converged saddle, but is held where a learned potential's was. In DFT further bonds parted beyond its top.", "rev-vdW-DF2": [-0.35, 0.25, 9.7, 10.2, 10.5], "r²SCAN+rVV10": [-0.48, 0.14, 10.9, 11.1, 11.3], "optB88-vdW": [-0.38, 0.18, 10.5, 10.8, 11.0], "RPBE": [-0.08, 0.64, 5.6, 6.7, 7.6], "log10_prefactor": 12.3}, {"step": "MoOCl4* → MoOCl4(g)", "rev-vdW-DF2": [2.91, 2.91, -13.0, -7.8, -4.2], "r²SCAN+rVV10": [3.27, 3.27, -16.9, -11.0, -6.9], "optB88-vdW": [2.97, 2.97, -13.7, -8.3, -4.6], "RPBE": [1.55, 1.55, 1.5, 4.1, 6.0], "log10_prefactor": 17.8}], "Si3H8*": [{"step": "Si3H8* → Si3H8(g)", "rev-vdW-DF2": [0.55, 0.55, 11.2, 12.0, 12.6], "r²SCAN+rVV10": [0.53, 0.53, 11.4, 12.2, 12.7], "optB88-vdW": [0.64, 0.64, 10.1, 11.2, 11.8], "RPBE": [-0.28, 0.0, 13.0, 13.1, 13.1], "log10_prefactor": 16.8}, {"step": "Si3H8* → SiH3SiH2SiH2* + H*", "values": "as above"}, {"step": "Si3H8* → SiH3SiHSiH3* + H*", "rev-vdW-DF2": [-1.22, 0.38, 8.6, 9.2, 9.6], "r²SCAN+rVV10": [-1.37, 0.33, 9.1, 9.6, 10.0], "optB88-vdW": [-1.2, 0.46, 7.7, 8.5, 9.0], "RPBE": [-1.22, 0.43, 8.1, 8.8, 9.3], "bonds_at_the_saddle": "Si–H 1.67 Å", "log10_prefactor": 12.6}]}, "the_precursor_alone": {"about": "One dose and purge of the precursor on the clean face at 400 °C, in rev-vdW-DF2's simulation.", "gases_given_off_less_taken_up_per_nm2": {"MoOCl4(g)": -190, "MoOCl3(g)": 180, "Cl2(g)": 65, "MoCl4(g)": 13, "SiCl2(g)": 5.6, "SiCl4(g)": 4.4}, "left_on_each_nm2": {"O*": 8.1, "Cl*": 3.4}, "doubt": "For its gases to leave at 400 °C, the model's crowding has to weaken their binding: Cl2's by at least 2.5 eV. On a real face they may stay, or react in another way.", "one_of_its_routes": "MoOCl4(g) → MoOCl3(g) + 1/2 Cl2(g)", "steps": [{"step": "MoOCl4(g) → MoOCl4*", "values": "as above"}, {"step": "MoOCl4* → MoOCl3* + Cl*, with no saddle by assumption", "values": "as above"}, {"step": "MoOCl3* → MoOCl3(g)", "rev-vdW-DF2": [3.14, 3.14, -13.4, -7.7, -3.8], "r²SCAN+rVV10": [3.37, 3.37, -15.8, -9.7, -5.5], "optB88-vdW": [3.08, 3.08, -12.7, -7.2, -3.3], "RPBE": [1.42, 1.42, 4.9, 7.4, 9.1], "log10_prefactor": 19.9}, {"step": "2 Cl* → Cl2(g)", "times": "1/2", "note": "No minimum was found for Cl2*, whose pieces stand for it.", "rev-vdW-DF2": [4.72, 4.72, -34.5, -25.9, -19.8], "r²SCAN+rVV10": [5.14, 5.14, -38.9, -29.5, -22.9], "optB88-vdW": [4.8, 4.8, -35.3, -26.5, -20.4], "RPBE": [4.32, 4.32, -30.2, -22.3, -16.8], "log10_prefactor": 15.7}]}, "by_thermodynamics": {"about": "Each reactant's most favourable overall reaction by itself or with the film, whatever its rate, among the calculated solids and this network's gases, by rev-vdW-DF2's free energy at 300 °C.", "MoOCl4": {"reaction": "3/2 MoSi2(s) + MoOCl4(g) → 1/2 Mo5Si3(s) + 1/2 SiO2(s) + SiCl4(g)", "electronic energy, and free energy at 200, 300 and 400 °C with each gas at 1 bar, in eV": {"rev-vdW-DF2": [-3.5, -3.35, -3.32, -3.3], "r²SCAN+rVV10": [-3.98, -3.83, -3.8, -3.78], "optB88-vdW": [-3.7, -3.55, -3.52, -3.5], "RPBE": [-3.07, -2.92, -2.89, -2.87]}, "agreement": "The functionals agree on the sign at 300 °C, where they differ by up to 0.91 eV, or 27% of its mean size."}, "Si3H8": {"reaction": "Si3H8(g) → 3 Si(s) + 4 H2(g)", "electronic energy, and free energy at 200, 300 and 400 °C with each gas at 1 bar, in eV": {"rev-vdW-DF2": [-0.87, -2.29, -2.55, -2.82], "r²SCAN+rVV10": [-0.72, -2.15, -2.41, -2.68], "optB88-vdW": [-0.78, -2.2, -2.47, -2.74], "RPBE": [-0.21, -1.63, -1.89, -2.16]}, "agreement": "The functionals agree on the sign at 300 °C, where they differ by up to 0.66 eV, or 28% of its mean size."}}, "decomposition_in_the_gas": {"method": "Single points in Gaussian bases in our DFT code, on PBE0-D3(BJ) structures, for the single steps that a search with the learned potential OrbMol-v2 found likeliest. Saddles have transition-state theory's rates, and bonds that break without one a ceiling, from rejoining at every collision. The rates are for 10 Pa of the vapour in 100 Pa of N2, and are forward ones alone, so less is lost where the products rejoin. Surfaces, chains and routes of several steps aren't counted, and can be far faster. Against 5 measured rates of silanes' and aluminium alkyls' eliminations at high pressure, the rates were off by a mean factor of 18.1 in ωB97M-V, 19.8 in PBE0-D3(BJ) and 86.0 in r²SCAN-D4. As free-energy barriers, in ωB97M-V, 8 differences between them of over 0.2 eV (0.68 on average) were 29% off, and 100% had the right sign. So ωB97M-V missed our pass mark (tenfold, with differences under 50% off and 85% right in sign). No transition metal's rate was checked, nor the slowing at low pressure. These rates aren't in the simulation.", "MoOCl4": {"fastest_at_400_°C": "MoOCl4 → MoOCl3 + Cl", "log10 of a ceiling on the calculated channels' forward rate per second at 200, 300 and 400 °C": {"ωB97M-V": [-3.8, -0.9, 1.0], "PBE0-D3(BJ)": [-5.6, -2.3, -0.1], "r²SCAN-D4": [-8.2, -4.3, -1.8], "ωB97M(2)": [-5.7, -2.4, -0.2], "CCSD(T)": [-4.7, -1.6, 0.4]}}, "Si3H8": {"fastest_at_400_°C": "Si3H8 → SiH3SiH + SiH4", "log10 of a ceiling on the calculated channels' forward rate per second at 200, 300 and 400 °C": {"ωB97M-V": [-6.4, -2.3, 0.6], "PBE0-D3(BJ)": [-8.8, -4.2, -1.2], "r²SCAN-D4": [-8.9, -4.2, -1.1], "ωB97M(2)": [-6.9, -2.7, 0.2], "CCSD(T)": [-7.0, -2.7, 0.2]}}}}, "simulated_growth": {"about": "Simulated every 25 °C. Growth is the metal's atoms a nm² in the last cycle, and counts from 0.15. It's unlimited, as in chemical vapour deposition, if it's over 30 or if a dose of the precursor by itself still deposits over a quarter as much after 200 to 1,900 s of it, on the shared steps, which lack any traps or routes that this cycle's add. That deposit may then still be changing, by tenfold or more. What one reactant deposits otherwise is named at about that share, and etching is a net loss of the metal. Such rates assume an endless supply of gas. Self-limited growth needn't be saturated, since the cycle may clear the residues that stop a reactant by itself. A window is where growth is self-limited, the metal's share of the deposit is within 9 at.% of the film's, the precursor doesn't go on depositing with its residues, and no foreign solid is named. One is named only if it's favoured at the end of every dose (in unlimited growth, of the precursor's), among the elements and the incomplete set of compounds, nearly all binary, that were calculated. The face also has to hold over one atom a nm² of each of its foreign elements, even if only in whole ligands, so a solid may be favoured within a window too. Of several, the one that gains most for each of its atoms is named, though another may be more stable. Where the cycles swing, and no solid passes that test in all of them, one that passes it in over half of them is named. All four functionals put every checked deposition from a halide, a carbonyl or RuO4 too far uphill, by about half of its enthalpy's mean size, so a lack of growth, or etching, may be false even where they agree.", "doubt": "SiO leaves as fast as its vapour pressure in the model allows at 550 to 650 °C in rev-vdW-DF2; 550 to 650 °C in optB88-vdW. That rate is an upper bound, and the pressure can be several powers of ten off, so any etching, onset or end of growth there is unsure. Up to 400 °C the film is etched as MoOCl3 in only some functionals (175 to 400 °C in RPBE), so that may be their error. Near or below the simulated amounts of Cl* and O*, DFT's layers rebuild the face or react, so their saturation is unsure, and a real face may go on reacting.", "rev-vdW-DF2": {"outcomes": {"50 to 550 °C": "no growth of MoSi2, with solid SiO2 favoured", "575 to 600 °C": "self-limited growth, with solid SiO2 favoured", "625 to 650 °C": "etching; a dose converts or removes nearly all of the main solid within reach, so the amounts may depend on that assumed depth"}, "°C": [100, 150, 200, 250, 300, 350, 400], "Mo in a cycle": [0, 0, 0, 0, 0, 0, 0], "Si in a cycle": [-0.014, 0, 0, 0, 0, 0, 0], "Mo from the precursor alone": [0, 0, -0.024, "etches all within reach", "etches all within reach", "etches all within reach", "etches all within reach"], "still_changing_in_the_last_cycle": "100 to 125 and 175 °C", "where_the_film_loses_almost_only_Si,_which_can't_last": "75 °C", "earlier_cycles_that_did_grow_where_the_last_doesn't,_if_ten_or_more": {"250 °C": 14, "275 °C": 10}, "at_400_°C_where_the_cycles_give_no_growth": {"left_on_each_nm2": {"O*": 15, "SiO*": 5.7}}}, "r²SCAN+rVV10": {"outcomes": {"50 to 650 °C": "no growth of MoSi2, with solid SiO2 favoured"}, "°C": [100, 150, 200, 250, 300, 350, 400], "Mo in a cycle": [0, 0, 0, 0, 0, 0, 0], "Si in a cycle": [0, 0, 0, 0, 0, 0, 0], "Mo from the precursor alone": [0, 0, 0, 0, 0, 0, "etches all within reach"], "still_changing_in_the_last_cycle": "275 °C", "at_400_°C_where_the_cycles_give_no_growth": {"left_on_each_nm2": {"O*": 15, "SiO*": 5.7}}}, "optB88-vdW": {"outcomes": {"50 °C": "no growth of MoSi2, with solid MoCl2 favoured", "75 to 575 °C": "no growth of MoSi2, with solid SiO2 favoured", "600 °C": "self-limited growth, with solid SiO2 favoured", "625 °C": "self-limited growth, with solid SiO2 favoured; a dose converts or removes nearly all of the main solid within reach, so the amounts may depend on that assumed depth", "650 °C": "etching; a dose converts or removes nearly all of the main solid within reach, so the amounts may depend on that assumed depth"}, "°C": [100, 150, 200, 250, 300, 350, 400], "Mo in a cycle": [0, 0, 0, 0, 0, 0, 0], "Si in a cycle": [0, 0, 0.12, 0, 0, 0, 0], "Mo from the precursor alone": [0, 0, 0, 0, "etches all within reach", "etches all within reach", "etches all within reach"], "still_changing_in_the_last_cycle": "175 to 200 °C", "where_the_film_loses_almost_only_Si,_which_can't_last": "50 °C", "at_400_°C_where_the_cycles_give_no_growth": {"left_on_each_nm2": {"O*": 15, "SiO*": 5.7}}}, "RPBE": {"outcomes": {"50 to 150 °C": "no growth of MoSi2, with solid SiO2 favoured", "175 to 250 °C": "etching, with solid SiO2 favoured", "275 °C": "etching, with solid SiO2 favoured; a dose converts or removes nearly all of the main solid within reach, so the amounts may depend on that assumed depth", "300 to 650 °C": "etching; a dose converts or removes nearly all of the main solid within reach, so the amounts may depend on that assumed depth"}, "°C": [100, 150, 200, 250, 300, 350, 400], "Mo in a cycle": [-0.0096, -0.066, -0.6, -1.4, -5.0, -5.0, -5.0], "Si in a cycle": [-0.019, -0.13, -1.2, -2.9, -10, -10, -10], "Mo from the precursor alone": [0, "etches all within reach", "etches all within reach", "etches all within reach", "etches all within reach", "etches all within reach", "etches all within reach"], "still_changing_in_the_last_cycle": "150 °C", "at_150_°C_where_the_cycles_give_no_growth": {"left_on_each_nm2": {"O*": 13, "SiCl3*": 3.2}}}, "rev-vdW-DF2, if every adsorbate crowds every other": {"50 to 550 °C": "no growth of MoSi2, with solid SiO2 favoured", "575 to 650 °C": "etching; a dose converts or removes nearly all of the main solid within reach, so the amounts may depend on that assumed depth"}, "rev-vdW-DF2, if a metal atom can join or leave the film with one halogen, as at a kink": {"50 to 550 °C": "no growth of MoSi2, with solid SiO2 favoured", "575 to 600 °C": "self-limited growth, with solid SiO2 favoured", "625 to 650 °C": "etching; a dose converts or removes nearly all of the main solid within reach, so the amounts may depend on that assumed depth"}}, "one_simulated_cycle": {"about": "Cycle 100 of rev-vdW-DF2's simulation at 575 °C, on each nm². Only the largest amounts are given.", "doses": [{"dose": "MoOCl4", "gases_given_off_less_taken_up": {"MoOCl4(g)": -3.3, "MoOCl3(g)": 2.9, "SiCl2(g)": 1.8, "MoCl4(g)": 0.27, "SiO(g)": 0.15, "MoCl3(g)": 0.0089}, "left_after_its_purge": {"O*": 15, "SiO*": 4.7}, "change_in_solids": {"MoSi2(s)": -0.2, "Mo5Si3(s)": 0.08}}, {"dose": "Si3H8", "gases_given_off_less_taken_up": {"H2(g)": 3.6, "Si3H8(g)": -0.91, "SiO(g)": 0.32}, "left_after_its_purge": {"O*": 14, "SiO*": 5.1, "Si*": 1.4}, "change_in_solids": {"MoSi2(s)": 0.41, "Mo5Si3(s)": -0.08}}]}, "simulated_window_up_to_400_°C": {"rev-vdW-DF2": "none", "r²SCAN+rVV10": "none", "optB88-vdW": "none", "RPBE": "none", "agreement": "No functional has one.", "rev-vdW-DF2, if every adsorbate crowds every other": "none", "rev-vdW-DF2, if a metal atom can join or leave the film with one halogen, as at a kink": "none"}}